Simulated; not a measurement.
{"title": "On MnCl₂(10-14), one Mn atom takes 2 CNCH₃", "sort": "ligand addition", "process": "A model of a step in thermal atomic layer etching. Materials and reagents are varied systematically, so this pair needn't be a known or workable etch.", "surface": "MnCl₂(10-14). The reacting atom is one of the top Mn atoms, chosen for its low coordination. It starts with 5 Cl as neighbours, of which no Cl is terminal.", "notation": "Each energy is that of its equation's right side less the left, so it's negative where energy is released. What isn't in square brackets is a gas.", "series": [{"series": "On chlorides, heavier halides and chlorinated surfaces, a metal atom takes 2 CNCH₃", "what_changes": "the surface", "here": "MnCl₂(10-14)"}, {"series": "On the (10-14) face of a dichloride of the CdCl₂ type, a metal atom takes 2 CNCH₃", "what_changes": "the compound", "here": "MnCl₂"}, {"series": "On MnCl₂(10-14), one Mn atom takes 2 of a neutral base", "what_changes": "the ligand", "here": "CNCH₃"}, {"series": "On MnCl₂(10-14), one Mn atom takes one CNCH₃ after another", "what_changes": "their number", "here": 2}], "method": {"slab": "The slab was cut from the crystal, at r²SCAN+rVV10's lattice, as a stoichiometric and nonpolar one whose ending the learned potential PET-MAD chose. Both its sides were relaxed in r²SCAN+rVV10 before its lowest atoms were held. Its ions start in high spin, all parallel. The searches for lower electronic states keep that order, and no Hubbard U is used. For this record DFT relaxed all but the 18 held atoms of the slab's 72 (Mn₂₄Cl₄₈), in a periodic cell of 13.15 by 13.15 Å at 66° (1.58 nm²) that is 27.5 Å high.", "dft": "Plane-wave PAW DFT in our DFT code, with a cutoff of 570 eV (around which the plane waves fade out), the Γ point alone, Gaussian smearing of 0.02 eV and a dipole correction. Each gas is one molecule in a box, at the same cutoff. Structures were converged on r²SCAN+rVV10's own forces, to 0.03 eV/Å unless a doubt says otherwise, by our optimiser, in which a learned potential only chooses the next point. Each energy is then a single point with a search for lower electronic states, magnetic ones included. The values in HSE06-D3(BJ), rev-vdW-DF2, RPBE and ωB97M-V are such single points on r²SCAN+rVV10's structures, and not those methods' own minima or saddles. RPBE has no dispersion term, so can put a state that dispersion binds, as it does a large adsorbed molecule, far too high.", "search": "Each changed surface was searched with the potential PET-MAD-S 1.6, learned from r²SCAN without spin, with D3(BJ) added, in 144 to 480 relaxations from random starts, short hot dynamics, ligands placed anew and hops of anions. That potential was shown Mg in place of Mn. The lowest forms were then annealed and ranked again by a second learned potential, for further starts. Only forms in which every ligand is whole and bonded to the reacting atom, and no other metal atom has moved by over 1.6 Å, were counted. Those counts include a deeper search, from new starts and with more moves of anions, for the surface with 2 CNCH₃ on its Mn atom and the surface without its Mn atom and 2 Cl. The vacancy was also searched without the limit on moves, which gained 0.1 eV at most. Molecules' shapes and spins were searched with the learned potential OrbMol-v2. DFT relaxed the lowest one or few of each, and its own lowest is given. A lower form may exist.", "crystal": "The bulk crystal is MnCl₂ in the space group R-3m, relaxed in r²SCAN+rVV10, with a 7×7×7 mesh of k-points. It starts as a ferromagnet, and its largest moment in μB ends at 4.6 in HSE06-D3(BJ), 4.6 in RPBE, 4.5 in rev-vdW-DF2, 4.6 in r²SCAN+rVV10 and 4.6 in ωB97M-V."}, "known_errors": ["This sort of step hasn't been checked against measurements on surfaces.", "A search with twice the effort and another seed led DFT to a form of one of the changed surfaces over 0.1 eV lower in 11 of 46 repeated cases (by up to 1.33 eV). Those repeats were made without any deeper search. On halides, slabs with 1.5 to 2.1 times the atoms changed 12 cases' energies by 0.076 eV on average (2.1% of their mean size), and by at most 0.22. VASP, on the same structures and where it found the same total moments, changed 26 cases' energies by 0.035 eV on average (1.3% of their mean size), and by at most 0.18. A finer k-mesh changed 24 cases' energies by 0.007 eV on average (0.2% of their mean size), and by at most 0.08.", "With two or more ligands on the atom, one search alone can miss a far lower form. ", "Molecules and crystals passed our check of the changes between like cases, against measured or tabulated enthalpies, which include the vibrations that these energies lack. r²SCAN+rVV10's mean errors, with their shares of the enthalpies' mean size, were 0.17 eV (5%) for 19 sublimations of halides, 0.10 eV (9%) for 13 gaseous dimers and adducts, 0.31 eV (33%) for 9 gas reactions that each exchange two to four F for Cl (half of it from InF₃ alone) and 0.33 eV (35%) for 4 reactions that form gaseous acetylacetonates. In the first two groups its values mostly lie above the enthalpies. On r²SCAN+rVV10's structures the four shares were 4, 8, 50 and 52% in HSE06-D3(BJ); 11, 10, 39 and 46% in rev-vdW-DF2; 43, 42, 41 and 53% in RPBE; 4, 5, 35 and 24% in ωB97M-V.", "Energies are electronic ones, extrapolated to no smearing, with no zero-point, thermal or entropy terms and no spin–orbit coupling. They hold for this slab and coverage, and the slab's size wasn't varied for this case.", "These are differences between minima. No barrier was calculated, nor any decomposition of the ligands, and each gas is the one written molecule, though some would condense or form larger ones."], "values": [{"quantity": "energy to take up the last ligand", "definition": "[the surface with 1 CNCH₃ on its Mn atom] + CNCH₃ → [the surface with 2 CNCH₃ on its Mn atom]", "eV": {"r²SCAN+rVV10": -0.64, "HSE06-D3(BJ)": -0.58, "rev-vdW-DF2": -0.59, "RPBE": 0.02, "ωB97M-V": -0.57}, "agreement": "The 4 methods with dispersion agree on the sign, and span 0.07 eV, or 11% of r²SCAN+rVV10's value."}, {"quantity": "energy for the atom to leave with its ligands", "definition": "[the surface with 2 CNCH₃ on its Mn atom] → [the surface without its Mn atom and 2 Cl] + MnCl₂(CNCH₃)₂", "eV": {"r²SCAN+rVV10": 2.5, "HSE06-D3(BJ)": 2.76, "rev-vdW-DF2": 1.99, "RPBE": 0.17, "ωB97M-V": 2.85}, "agreement": "The 4 methods with dispersion agree on the sign, and span 0.86 eV, or 34% of r²SCAN+rVV10's value. RPBE, without dispersion, has the same sign as r²SCAN+rVV10."}, {"quantity": "energy for the atom to leave as its plain halide", "definition": "[the starting surface] → [the surface without its Mn atom and 2 Cl] + MnCl₂", "eV": {"r²SCAN+rVV10": 2.81, "HSE06-D3(BJ)": 3.01, "rev-vdW-DF2": 2.31, "RPBE": 1.07, "ωB97M-V": 3.09}, "agreement": "The 4 methods with dispersion agree on the sign, and span 0.78 eV, or 28% of r²SCAN+rVV10's value. RPBE, without dispersion, has the same sign as r²SCAN+rVV10."}, {"quantity": "energy of the whole removal from this site", "definition": "[the starting surface] + 2 CNCH₃ → [the surface without its Mn atom and 2 Cl] + MnCl₂(CNCH₃)₂", "eV": {"r²SCAN+rVV10": 0.92, "HSE06-D3(BJ)": 1.28, "rev-vdW-DF2": 0.5, "RPBE": -0.33, "ωB97M-V": 1.43}, "agreement": "The 4 methods with dispersion agree on the sign, and span 0.93 eV, or 101% of r²SCAN+rVV10's value. RPBE, without dispersion, has the opposite sign to r²SCAN+rVV10."}, {"quantity": "energy of the whole removal from the bulk crystal", "definition": "[one Mn atom's share of the bulk crystal] + 2 CNCH₃ → MnCl₂(CNCH₃)₂", "eV": {"r²SCAN+rVV10": 0.4, "HSE06-D3(BJ)": 0.68, "rev-vdW-DF2": 0.08, "RPBE": -0.53, "ωB97M-V": 0.81}, "agreement": "The 4 methods with dispersion agree on the sign, and span 0.73 eV, or 183% of r²SCAN+rVV10's value. RPBE, without dispersion, has the opposite sign to r²SCAN+rVV10."}], "notes": ["In the search for the surface with 2 CNCH₃ on its Mn atom, the learned potential met a form 0.28 eV below its own lowest, in which a ligand was no longer bonded to the reacting atom, and which DFT didn't calculate. That form was passed over, so the state may be metastable.", "With 2 CNCH₃, 1 of the surface's own Cl has gone to a new site, and that state's energy includes this, on which the methods can differ much."], "states": {"about": "All of these are r²SCAN+rVV10's, unless a key names another method. An atom's number is its place in the cell, and a bonded neighbour is any atom within about 1.3 times the sum of the covalent radii. Atoms' moments are Hirshfeld's. A slab's gap and edges are those of the whole thin slab at its k-points, surface states and underside included, so they aren't the material's own. Where a molecule has no bound empty level, its LUMO is a state of its box. The dipole is the whole cell's, and is positive where its positive end is on top. Numbers differ from state to state. Positions are those of the reacting atom, its ligands and their bonded neighbours, or of the atoms around a vacancy, with the vacuum along +z.", "each": [{"state": "the starting surface", "formula": "Mn₂₄Cl₄₈", "bonded_neighbours_Å": {"Mn10": "Cl62 2.41, Cl61 2.41, Cl28 2.46, Cl59 2.59, Cl60 2.59"}, "bonds_that_tie_it_to_the_surface_Å": {"Mn10": [2.41, 2.41, 2.46, 2.59, 2.59]}, "bader_charges_e": {"Mn10": 1.41}, "moments_muB": {"cell": 120.0, "Mn10": 4.63, "sizes on the other Mn": "4.61 to 4.63"}, "gap_eV": {"r²SCAN+rVV10": 2.5, "HSE06-D3(BJ)": 4.2}, "band_edges_from_the_vacuum_eV": {"r²SCAN+rVV10": {"highest_filled": -6.2, "lowest_empty": -3.71}, "HSE06-D3(BJ)": {"highest_filled": -7.09, "lowest_empty": -2.89}}, "dipole_e_Å": 0.0, "positions_Å": "Mn10 12.88 0.41 13.81; Cl28 13.06 0.14 11.37; Cl59 15.41 -0.12 13.95; Cl60 12.34 -2.12 13.95; Cl61 13.61 2.65 14.31; Cl62 10.54 0.65 14.31"}, {"state": "the surface with 1 CNCH₃ on its Mn atom", "formula": "Mn₂₄C₂H₃NCl₄₈", "other_starts_relaxed_by_dft_lie_higher_by_eV": [0.05], "bonded_neighbours_Å": {"Mn10": "C73 2.21, Cl62 2.43, Cl61 2.43, Cl28 2.58"}, "bonds_that_tie_it_to_the_surface_Å": {"Mn10": [2.43, 2.43, 2.58]}, "ligands'_bonds_to_metal_atoms_Å": ["CNCH₃: C73–Mn10 2.21"], "rise_from_its_starting_place_Å": 0.38, "bader_charges_e": {"Mn10": 1.43, "C73": 0.88, "sum over the ligands": 0.06}, "moments_muB": {"cell": 120.0, "Mn10": 4.59, "sizes on the other Mn": "4.60 to 4.63"}, "gap_eV": {"r²SCAN+rVV10": 2.51, "HSE06-D3(BJ)": 4.22}, "dipole_e_Å": 0.62}, {"state": "the surface with 2 CNCH₃ on its Mn atom", "formula": "Mn₂₄C₄H₆N₂Cl₄₈", "other_starts_relaxed_by_dft_lie_higher_by_eV": [0.22, 0.22, 0.23, 0.24], "bonded_neighbours_Å": {"Mn10": "C73 2.20, C79 2.21, Cl62 2.44, Cl28 2.57, Cl60 2.63, Cl59 2.71"}, "bonds_that_tie_it_to_the_surface_Å": {"Mn10": [2.44, 2.57, 2.63, 2.71]}, "ligands'_bonds_to_metal_atoms_Å": ["CNCH₃: C73–Mn10 2.20", "CNCH₃: C79–Mn10 2.21"], "rise_from_its_starting_place_Å": 0.32, "bader_charges_e": {"Mn10": 1.45, "C73": 0.88, "C79": 0.85, "sum over the ligands": 0.11}, "moments_muB": {"cell": 120.0, "Mn10": 4.54, "sizes on the other Mn": "4.60 to 4.63"}, "gap_eV": {"r²SCAN+rVV10": 2.4, "HSE06-D3(BJ)": 4.1}, "band_edges_from_the_vacuum_eV": {"r²SCAN+rVV10": {"highest_filled": -5.29, "lowest_empty": -2.89}, "HSE06-D3(BJ)": {"highest_filled": -6.25, "lowest_empty": -2.15}}, "dipole_e_Å": 0.72, "positions_Å": "Mn10 12.81 0.27 14.13; Cl28 13.02 0.13 11.58; Cl59 15.47 -0.21 13.99; Cl60 12.20 -2.28 13.95; Cl62 10.40 0.61 14.26; C73 13.29 -0.19 16.23; N74 13.84 -0.46 17.21; C75 14.65 -0.73 18.34; H76 15.53 -0.08 18.27; H77 14.09 -0.52 19.25; H78 14.95 -1.77 18.31; C79 13.28 2.41 14.41; N80 13.49 3.40 14.98; C81 13.81 4.54 15.75; H82 14.12 5.35 15.09; H83 14.63 4.26 16.42; H84 12.93 4.84 16.31"}, {"state": "CNCH₃", "formula": "C₂H₃N", "bader_charges_e": {"C1": 0.94}}, {"state": "the surface without its Mn atom and 2 Cl", "formula": "Mn₂₃Cl₄₆", "bonded_neighbours_Å": {"Cl27": "Mn22 2.41, Mn23 2.41", "Cl58": "Mn21 2.30, Mn22 2.53", "Cl59": "Mn14 2.30, Mn23 2.53", "Mn22": "Cl27 2.41, Cl58 2.53, Cl52 2.53, Cl57 2.61, Cl48 2.61, Cl46 2.66", "Mn23": "Cl27 2.41, Cl59 2.53, Cl52 2.53, Cl44 2.61, Cl55 2.61, Cl50 2.66", "Mn21": "Cl58 2.30, Cl63 2.35, Cl57 2.43, Cl56 2.44", "Mn14": "Cl59 2.30, Cl60 2.35, Cl44 2.43, Cl45 2.44"}, "moments_muB": {"cell": 115.0, "sizes on the other Mn": "4.60 to 4.63"}, "gap_eV": {"r²SCAN+rVV10": 2.47, "HSE06-D3(BJ)": 4.17}, "dipole_e_Å": 0.17, "positions_Å": "Mn14 9.83 -2.12 13.86; Mn21 16.43 2.19 13.86; Mn22 15.44 -0.28 11.58; Mn23 12.49 -2.21 11.58; Cl27 13.07 0.13 11.41; Cl58 15.49 0.10 14.08; Cl59 12.12 -2.10 14.08"}, {"state": "MnCl₂(CNCH₃)₂", "formula": "MnC₄H₆N₂Cl₂", "other_starts_relaxed_by_dft_lie_higher_by_eV": [0.45], "bonded_neighbours_Å": {"Mn1": "C10 2.15, C4 2.15, Cl2 2.25, Cl3 2.25"}, "bader_charges_e": {"Mn1": 1.38, "Cl2": -0.72, "Cl3": -0.72, "C4": 0.87, "C10": 0.87}, "moments_muB": {"molecule": 5.0, "Mn1": 4.38, "Cl2": 0.17, "Cl3": 0.17}, "homo_lumo_gap_eV": {"r²SCAN+rVV10": 2.06, "HSE06-D3(BJ)": 3.53}, "positions_Å": "Mn1 9.06 10.10 10.10; Cl2 7.34 11.52 10.41; Cl3 9.90 8.69 11.64; C4 10.72 11.38 9.61; N5 11.59 12.13 9.57; C6 12.65 13.07 9.56; H7 12.84 13.39 8.54; H8 13.55 12.60 9.96; H9 12.38 13.93 10.17; C10 8.42 8.80 8.52; N11 7.93 8.01 7.83; C12 7.31 7.03 7.02; H13 7.88 6.90 6.10; H14 7.28 6.08 7.56; H15 6.30 7.35 6.77"}, {"state": "MnCl₂", "formula": "MnCl₂", "bonded_neighbours_Å": {"Mn1": "Cl2 2.16, Cl3 2.16"}, "bader_charges_e": {"Mn1": 1.31, "Cl3": -0.66}, "moments_muB": {"molecule": 5.0, "Mn1": 4.75, "Cl2": 0.13, "Cl3": 0.13}}]}, "run_times": ["r²SCAN+rVV10 relaxation in our DFT code, with the learned potential PET-MAD choosing the steps, 10 runs (69 to 84 atoms): 179 to 854 s each on 16 vCPUs (AMD EPYC, Intel Xeon).", "r²SCAN+rVV10 single point in our DFT code, with a search for lower electronic states, 10 runs (69 to 84 atoms): 123 to 595 s each on 16 vCPUs (AMD EPYC, Intel Xeon, Intel Xeon Platinum 8259CL).", "search for low forms with the learned potential PET-MAD and D3(BJ), 7 runs (69 to 84 atoms): 584 to 2,093 s each on 16 vCPUs (AMD EPYC, Intel Xeon).", "search for low forms with the learned potential PET-MAD and D3(BJ) (72 atoms): 858 s on 32 vCPUs (AMD EPYC).", "rev-vdW-DF2 single point in our DFT code, with a search for lower electronic states, 5 runs (69 to 84 atoms): 45 to 206 s each on 16 vCPUs (AMD EPYC, Intel Xeon, Intel Xeon 6975P-C).", "RPBE single point in our DFT code, with a search for lower electronic states, 5 runs (69 to 84 atoms): 33 to 221 s each on 16 vCPUs (AMD EPYC, Intel Xeon, Intel Xeon Platinum 8259CL).", "HSE06-D3(BJ) single point in our DFT code, with a search for lower electronic states, 3 runs (69 to 72 atoms): 20 to 24 s each on one H200.", "ωB97M-V single point in our DFT code, with a search for lower electronic states, 2 runs (69 to 72 atoms): 53 to 66 s each on one H200.", "anneals by molecular dynamics, and relaxations with a learned potential, and not DFT, 4 runs (69 to 84 atoms): 35 to 120 s each on one shared H100.", "HSE06-D3(BJ) single point in our DFT code, with a search for lower electronic states, 2 runs (78 to 84 atoms): 23 to 28 s each on one H100.", "ωB97M-V single point in our DFT code, with a search for lower electronic states, 3 runs (69 to 84 atoms): 50 to 72 s each on one H100.", "search for a molecule's low forms with the learned potential OrbMol-v2, 3 runs (3 to 15 atoms): 17 to 75 s each on 8 vCPUs (AMD EPYC).", "r²SCAN+rVV10 relaxation of a molecule in our DFT code, with the learned potential OrbMol-v2 choosing the steps, 4 runs (3 to 15 atoms): 23 to 445 s each on 16 vCPUs (AMD EPYC, Intel Xeon).", "r²SCAN+rVV10 single point of a molecule in our DFT code, with a search for lower electronic states, 2 runs (3 to 6 atoms): 38 to 61 s each on 8 vCPUs (AMD EPYC).", "rev-vdW-DF2 single point of a molecule in our DFT code, with a search for lower electronic states, 2 runs (3 to 6 atoms): 28 to 35 s each on 8 vCPUs (AMD EPYC).", "RPBE single point of a molecule in our DFT code, with a search for lower electronic states, 2 runs (3 to 6 atoms): 14 to 20 s each on 8 vCPUs (AMD EPYC).", "HSE06-D3(BJ) single point of a molecule in our DFT code, with a search for lower electronic states (6 atoms): 60 s on 8 vCPUs (AMD EPYC).", "a run of our DFT code that needed more memory (6 atoms): 106 s on 8 vCPUs (AMD EPYC).", "ωB97M-V single point of a molecule in our DFT code, with a search for lower electronic states (6 atoms): 123 s on 16 vCPUs (AMD EPYC).", "r²SCAN+rVV10 single point of a molecule in our DFT code, with a search for lower electronic states, 2 runs (15 atoms): 75 to 260 s each on 16 vCPUs (AMD EPYC, Intel Xeon).", "rev-vdW-DF2 single point of a molecule in our DFT code, with a search for lower electronic states (15 atoms): 110 s on 16 vCPUs (Intel Xeon).", "RPBE single point of a molecule in our DFT code, with a search for lower electronic states (15 atoms): 72 s on 16 vCPUs (Intel Xeon 6975P-C).", "HSE06-D3(BJ) single point of a molecule in our DFT code, with a search for lower electronic states (15 atoms): 18 s on one H100.", "ωB97M-V single point of a molecule in our DFT code, with a search for lower electronic states (15 atoms): 36 s on one H100.", "HSE06-D3(BJ) single point of a molecule in our DFT code, with a search for lower electronic states (3 atoms): 15 s on one H200.", "ωB97M-V single point of a molecule in our DFT code, with a search for lower electronic states (3 atoms): 23 s on one H200.", "r²SCAN+rVV10 single point of the bulk crystal in our DFT code, with a search for lower electronic states (3 atoms): 7 s on 16 vCPUs (AMD EPYC).", "rev-vdW-DF2 single point of the bulk crystal in our DFT code, with a search for lower electronic states (3 atoms): 6 s on 16 vCPUs (AMD EPYC).", "RPBE single point of the bulk crystal in our DFT code, with a search for lower electronic states (3 atoms): 6 s on 16 vCPUs (AMD EPYC).", "HSE06-D3(BJ) single point of the bulk crystal in our DFT code, with a search for lower electronic states (3 atoms): 14 s on one H100.", "ωB97M-V single point of the bulk crystal in our DFT code, with a search for lower electronic states (3 atoms): 23 s on one H200."]}